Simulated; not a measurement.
{"formula": "BaSrSi2", "space_group": "Amm2", "property": "optical response and colour of a metal", "method": {"name": "r²SCAN", "program": "dft", "known_error": "In our tests on 21 metals, its reflectance near 633 nm missed the measured one by 4 percentage points in the median, but by 19 to 28 in copper, TiN and AuAl₂, and in an earlier test by 38 in VN."}, "notes": ["The spectrum is that of independent particles, without local fields or spin–orbit coupling. The free electrons' damping isn't calculated, but taken as 0.1 eV. The transitions between bands are smeared by 0.1 eV, and their lifetimes, which would smooth peaks and dips, are left out.", "A reflectance is a flat surface's at normal incidence, and the colour is that of its mirror reflection in daylight. They and ε are means over polarisations. The film is free-standing and has that mean ε, and the sunlight is AM1.5G. The sphere is far smaller than the wavelength, and a value for a range is a mean over photon energy. The dip is the lowest clear local minimum from 390 to 750 nm, and its place is only rough.", "The lowest plasmon is taken as the first energy at which ε₁ rises through zero with an ε₂ under 2, or under 5 if that zero is sharp. The strongest peak of energy loss can lie far higher. Over 8 eV ε₁ often grazes zero, so the plasmon can be many eV wide, and another zero could have counted. Its energy hasn't been tested against measurement."], "caution": "The crystal's structure or ground state is in some doubt; see the notes after the results.", "structure": {"cell": {"a": 4.099, "b": 4.933, "c": 11.8}, "sites": [["Ba", "2a", 0, 0, 0], ["Sr", "2b", 0.5, 0, 0.2758], ["Si", "2a", 0, 0, 0.7056], ["Si", "2b", 0.5, 0, 0.5855]], "relaxed_in": "r²SCAN", "starting_structure": "a calculated one from the Open Quantum Materials Database"}, "values": {"unscreened_plasma_energy_of_free_electrons_eV": 2.04, "least_unscreened_plasma_energy_over_polarisations_eV": 1.12, "polarisation_of_plasmon_and_onset": "along a", "lowest_plasmon_eV": 11.2, "interband_onset_eV": null, "reflectance_percent": {"450 nm": 41, "550 nm": 39, "633 nm": 40, "650 nm": 39}, "permittivity_at_633_nm": {"ε1": 11, "ε2": 12}, "dip_in_reflectance": {"wavelength_nm": 500, "reflectance_percent": 35}, "interband_ε2": {"0.5 eV": 13, "0.75 eV": 10, "1 eV": 14, "1.25 eV": 9.9, "1.5 eV": 6.5, "2 eV": 12, "3 eV": 12, "5 eV": 6.2}, "colour_CIELAB": {"L*": 69, "a*": 3, "b*": -1, "C*": 3}, "sunlight_absorbed_by_an_opaque_piece_percent": 62, "daylight_through_a_10_nm_film_percent": 36, "width_of_hyperbolic_range_eV": 0.0, "absorption_of_a_small_sphere_in_water_um2_per_um3": {"400 to 700 nm": 12, "700 to 1350 nm": 5.7}, "mean_interband_ε2_from_800_to_2500_nm": 10}, "ground_state": {"method": "r²SCAN", "program": "dft", "energy_above_hull_meV_per_atom": 12, "magnetic_order": "none"}, "notes_on_the_results": {"notes": ["The free electrons' plasma energy is 2.04 eV (2.8 along a, 1.9 along b and 1.1 along c). The plasmon is given for light polarised along a, where the crystal conducts best. That polarisation's ε₁ first rises through zero at 0.64 eV, but with an ε₂ of 19 that is too damped to count as a plasmon. The lowest zero that is sharp, or has little loss, is the plasmon at 11.20 eV.", "Up to 8 eV, the mean ε₂ of the transitions between bands has local peaks of 13 at 0.4 eV, 14 at 1.0 eV, 12 at 2.1 eV and 14 at 2.8 eV. For light polarised along a, the ε₂ of the transitions between bands is already over 1 at 0.3 eV, the lowest energy that is looked at, so no onset is given. A clear window, in which it stays under 1 just above the plasmon, is looked for only where the plasmon lies under 5 eV.", "At 633 nm, by axis, ε is 7.9 + 18i along a, 7.7 + 7.4i along b and 16 + 9.8i along c. Depending on the polarisation, it reflects 47% along a, 32% along b and 41% along c, a contrast of 15 points.", "Between 0.5 and 5 eV, a small sphere of it in water absorbs with its most prominent peak at 2.40 eV, where its cross-section for each volume is 14 μm² per μm³ and ε is 2.7 + 9.5i for the polarisation that absorbs most. By 5 eV that cross-section has risen further, to 83. The sphere's plasmon needs ε₁ near −3.5 and a small ε₂.", "From 3.27 eV to 4.71 eV, ε₁ is negative for one polarisation and positive for another, and that is the widest of several such stretches. But to count as hyperbolic it has to be larger in size than ε₂ in both, and no such range is 0.05 eV wide. Within that stretch it comes nearest at 3.55 eV, where ε is −3.5 + 13i along a, 3.1 + 12i along b and 2.1 + 12i along c.", "The remaining notes are on the crystal's structure and ground state.", "Another structure of this formula, one from our own calculations in space group Pmmn, lies 11 meV per atom below the crystal."]}, "run_times": {"this_property": ["r²SCAN single point with independent-particle optics (4 atoms, 480 k-points, 120-point k-mesh for the optics, 58 bands, k·p interpolation between the k-points): 37 s on 4 vCPUs (AMD EPYC)."]}}